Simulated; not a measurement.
{"formula": "SrLaGa3O7", "space_group": "Cmm2", "property": "point defect", "of": {"defect": "Mg on La's site"}, "method": {"name": "r²SCAN supercell at one k-point, searched from several starting structures in PBEsol, corrected for its size, and set against HSE06's band edges", "program": "VASP 6.6.1, with our DFT code for the band edges and the permittivity, and pydefect 0.10.1 for the correction", "known_error": "Twenty-four acceptors' levels were 0.26 eV from measured ones on average, and mostly too deep; formation energies were 0.5 eV off for Schottky and Frenkel pairs, nearly all in halides, and a like calculation of neutral oxygen vacancies was 0.8 eV off."}, "notes": ["Charges from +1 to −1 were calculated, in a supercell of 48 atoms whose images lie 9.7 Å apart. There, at one mean-value k-point, away from Γ, VASP relaxed nine defect structures with PBEsol, and then, with r²SCAN, the best at each charge that the defect held. A relaxation stops, often at its first step in the second functional, once it is predicted to gain under 4 meV more in the first or 8 meV in the second, and that gain is counted. One that runs out of steps may have up to 50 meV left. The size correction (after Kumagai and Oba) uses a static permittivity of 9.1 to 14.4 by axis.", "Only the nearest neighbours are listed, so longer bonds may be left out.", "The remaining notes are on the crystal's structure and ground state.", "The gap in r²SCAN is typically 20 to 30% too narrow, by our tests."], "caution": "Some of these results are doubtful; see the notes after them.", "values": {"stable_charges": null, "transition_levels": null, "formation_energy_with_fermi_level_at_valence_band_top_eV": null, "formation_energy_with_fermi_level_in_mid_gap_eV": null}, "structure": {"cell": {"a": 11.395, "b": 11.372, "c": 5.336}, "sites": [["Sr", "4e", 0, 0.1616, 0], ["La", "4d", 0.3364, 0, 0.0173], ["Ga", "4c", 0.25, 0.25, 0.51], ["Ga", "4d", 0.144, 0, 0.4751], ["Ga", "4e", 0, 0.3565, 0.5426], ["O", "2a", 0, 0, 0.3273], ["O", "2b", 0, 0.5, 0.7067], ["O", "4d", 0.1485, 0, 0.8119], ["O", "4e", 0, 0.3683, 0.205], ["O", "8f", 0.1264, 0.2918, 0.7114], ["O", "8f", 0.2158, 0.1241, 0.305]], "relaxed_in": "r²SCAN", "starting_structure": "a calculated one from the Alexandria database"}, "ground_state": {"method": "r²SCAN", "program": "our DFT code", "energy_above_hull_meV_per_atom": 0, "magnetic_order": "none"}, "notes_on_the_results": {"notes": ["The band edges are HSE06's, by our DFT code, 5.0 eV apart. Aligned by the mean electrostatic potential, HSE06's valence-band top lies 0.75 eV below r²SCAN's, and its conduction-band bottom 0.33 eV above r²SCAN's, whose gap is 3.97 eV with the supercell's settings. Unless it is said below, a deep level stays put while those edges move, so its depth changes by that edge's shift.", "The defect's levels aren't settled, since at a charge of +1 the whole cell rearranged. Started from the same rearrangement, the perfect supercell gains nothing that matters in PBEsol, so the rearrangement is the defect's own, and reaches too far for this cell.", "The study goes on without counting those runs of the defect, so none of the numbers below is settled. That leaves no calculated state at a charge of +1, though one there may be stable. It may lie far lower, so any formation energy below may be far too high, and any charge beyond those that were calculated is a guess. As the Fermi level rises through the gap, the defect's charge goes from 0 to −1. (0/−1) lies 1.54 eV above the valence-band top and 3.50 eV below the conduction-band bottom: its hole traps itself on a single O (one with 1 Ga, 1 Mg and 2 Sr neighbours). That comes from the closed shell's own orbital, counted from the band edge, which avoids the self-interaction that spreads such a carrier. This level moves with that edge, so HSE06's shift is no part of its depth.", "At a charge of −1, it has 5 O at 2.05 to 2.27 Å, where La had 8 O at 2.41 to 2.91 Å (of which 3 O are now 3.58 to 4.26 Å away), and lies 1.0 Å off the site. At a charge of 0 the defect has the trapped hole. 84% of its orbital is on one O. The O's bond to Ga, of 1.80 Å, lengthens by 0.07 Å, its bond to Mg, of 2.05 Å, lengthens by 0.15 Å, and its 2 bonds to Sr, of 2.60 to 3.12 Å, lengthen by between 0.17 and 0.43 Å. The O moves 0.19 Å relative to those neighbours.", "Formation energy, not settled: 1.30 eV with the Fermi level in mid-gap (2.28 eV at the valence-band top and −1.22 eV at the conduction-band bottom), under the conditions of growth that favour the defect most, with chemical potentials, counted from the elements at 0 K, of −4.85 eV for Mg and −7.94 eV for La, in equilibrium with O₂ gas at 1000 K and 1 bar, solid SrGa₂O₄ from the Materials Project, solid MgO from the Materials Project and solid MgGa₂O₄ from OQMD. Where the energy is below zero, the defect would form until it had moved the Fermi level.", "At a charge of 0 the defect can capture an electron from the conduction-band bottom, which frees 3.50 eV. Its luminescence isn't settled, since its levels aren't, so these numbers are only for information. The atoms then move, by 4.3 amu^½ Å in mass-weighted distance, and give 1.22 eV to phonons, so the emission peaks at 2.28 eV. Of that relaxation, 0.47 eV is the correction for the cell's size, mostly for the ions' polarisation beyond it. The motion and its forces are only those within the cell. By the forces that set off that motion, the phonons' mean energy is 47 meV, and so the Huang–Rhys factor is 26. That makes the band 0.57 eV wide at half its height in the cold, and 0.67 eV at 300 K. The two states' parabolas cross 1.1 eV up, which is the classical barrier to capture without light. Any error in HSE06's gap passes into these energies.", "At a charge of +1 at least one starting structure didn't settle, or rearranged the whole cell, and is left out.", "These further numbers aren't settled. A state at a charge of +1 isn't counted, since the whole cell rearranged. If it is counted, then by r²SCAN's own states, at +1, 0 and −1, without the trapped one, (+1/−1) lies 0.73 eV above the valence-band top."]}, "run_times": {"this_property": ["Our DFT code, r²SCAN single point (24 atoms, 24 k-points): 16 s on 4 vCPUs (AMD EPYC).", "Our DFT code, HSE06 single point with band energies (24 atoms, 16 k-points, bands at 1 k-point): 93 s on 16 vCPUs (AMD EPYC).", "Our DFT code, r²SCAN single point with band energies (24 atoms, 54 k-points, bands at 4 k-points): 26 s on 4 vCPUs (AMD EPYC).", "Our DFT code, r²SCAN DFPT Γ-point phonons, permittivity and Born charges with their ground state (24 atoms, 24 k-points, further k-points of its own for the field's response): 74 s on 16 vCPUs (AMD EPYC).", "pydefect, finite-size charge corrections, 18 runs: 2 to 3 s each on 4 vCPUs (Intel Xeon), summing to 42 s.", "Its runs, timed or not, include those on the perfect crystal, and any on an element, but not those behind its hull of competing phases."]}}